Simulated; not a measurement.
{"formula": "Ca3PdAl3Ge2", "space_group": "P-62m", "property": "relaxed structure and formation energy", "method": {"name": "r²SCAN", "program": "dft", "known_error": "On alloys and other crystals with few anions or none in our tests, it missed measured formation enthalpies by 0.05 eV per atom and volumes by 1.5% on average. Its competing phases and elements may have used any of our builds. Put on one zero, their energies agreed within 0.13 meV per atom in nine of ten, but about one magnetic run in fifty ended in another state."}, "notes": ["A learned potential took the relaxation's first steps, and DFT finished it. No distortion of lower symmetry was looked for, except any that an order of spins or orbitals brings, so the crystal may be unstable against one.", "The hull is built from a list of measured and predicted phases of these elements, in the same method. Most of those were relaxed by a learned potential and then loosely by DFT, which in a few left the potential's cell as it was.", "In our tests the cohesive energies of 22 transition metals missed by 0.4 eV per atom on average, and a compound carries its elements' errors in proportion.", "The states at the Fermi level are averaged over about 0.1 eV.", "The formation energy is relative to fcc Ca, fcc Pd (ferromagnetic in r²SCAN, unlike the real metal; the moments lower that metal by about 10 meV per Pd atom), fcc Al and diamond Ge.", "Our list of phases has no other structure of this formula, so none was compared."], "structure": {"cell": {"a": 6.943, "c": 4.394}, "sites": [["Ca", "3f", 0.4245, 0, 0], ["Pd", "1a", 0, 0, 0], ["Al", "3g", 0.7683, 0, 0.5], ["Ge", "2d", "1/3", "2/3", 0.5]], "relaxed_in": "r²SCAN", "before_relaxation": {"source": "a calculated one from the Open Quantum Materials Database", "space_group": "P-62m", "cell": {"a": 6.985, "c": 4.401}, "sites": [["Ca", "3f", 0.4245, 0, 0], ["Pd", "1a", 0, 0, 0], ["Al", "3g", 0.7678, 0, 0.5], ["Ge", "2d", "1/3", "2/3", 0.5]]}}, "values": {"formation_energy_eV_per_atom": -0.701, "energy_above_hull_meV_per_atom": 1, "cohesive_energy_eV_per_atom": 3.91, "band_gap_eV": 0.0, "states_at_fermi_level_per_eV_per_atom": 0.33, "unenhanced_sommerfeld_coefficient_mJ_per_K2_per_mol_of_atoms": 0.77, "density_g_per_cm3": 4.1, "volume_Å3_per_atom": 20.38, "magnetic_order": "none", "dimensions_of_bonding": 3, "is_polar": false, "nearest_neighbours_Å": {"Pd–Al": 2.72, "Al–Ge": 2.74, "Ca–Pd": 2.95}, "neighbours": {"Ca": "1 Pd at 2.95 Å, 4 Ge at 3.02 Å, 6 Al (2 at 3.24 and 4 at 3.37 Å) and 4 Ca at 3.59 Å", "Pd": "6 Al at 2.72 Å and 3 Ca at 2.95 Å", "Al": "2 Pd at 2.72 Å, 2 Ge at 2.74 Å, 2 Al at 2.79 Å and 6 Ca (2 at 3.24 and 4 at 3.37 Å)", "Ge": "3 Al at 2.74 Å and 6 Ca at 3.02 Å"}, "lowest_mixture_of_other_formulas": [{"formula": "Ca2Pd3Al9", "space_group": "Cmcm", "share_of_atoms": 0.518, "formation_energy_eV_per_atom": -0.659, "structure_is_by_analogy": true}, {"formula": "CaGe", "space_group": "Cmcm", "share_of_atoms": 0.37, "formation_energy_eV_per_atom": -0.757, "structure_is_from": "the Materials Project"}, {"formula": "Ca2Ge", "space_group": "Pnma", "share_of_atoms": 0.111, "formation_energy_eV_per_atom": -0.723, "structure_is_from": "the Materials Project"}], "energy_above_that_mixture_meV_per_atom": 1}, "notes_on_the_results": {"notes": ["The relaxed crystal is itself among the listed phases, one from OQMD.", "No moments survive from a start with parallel spins."]}, "run_times": {"relaxation_and_ground_state": ["The learned potential PET-MAD, first guess at the structure, which DFT may not use (9 atoms): 13 s on 4 vCPUs (Intel Xeon).", "r²SCAN single point, 4 runs (9 atoms): from 10 s (200 k-points, light settings) to 17 s (539 k-points) on 4 vCPUs (AMD EPYC), summing to 56 s.", "r²SCAN relaxation (9 atoms, 243 k-points, 4 steps): 20 s on 4 vCPUs (AMD EPYC).", "r²SCAN relaxation (9 atoms, 539 k-points, 4 steps): 11 s on 16 vCPUs (AMD EPYC).", "r²SCAN single point with band energies (9 atoms, 324 k-points, bands at 130 k-points): 7 s on 16 vCPUs (AMD EPYC).", "Together these used 11 vCPU-minutes."]}}